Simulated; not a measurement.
{"formula": "VMnCoGa", "space_group": "P-43m", "property": "Bader charges", "method": {"name": "r²SCAN, with Bader's analysis of the density", "program": "our DFT code", "known_error": "In our tests on over 100 crystals, our DFT code's and VASP's mean charges of an element differed by 0.01 e in the median, and by about 0.3 e at most, in perchlorates, where our DFT code's match a calculation with all the electrons."}, "notes": ["Sites are numbered by element in the order of the structure's list, and are given only where an element's atoms differ by 0.05 e or more.", "A Bader charge is not an oxidation state: in a salt it's usually smaller, and in an alloy it also counts how the atoms share the space.", "Our own script averages the atoms' charges, and gives any maximum of the density on a bond between two like atoms of a non-metal or metalloid to those atoms.", "Electrons between the atoms, as in an electride, count as an atom's unless the density has a maximum there.", "The remaining notes are on the crystal's structure and ground state.", "r²SCAN puts the magnetic metals Cr, Fe and Co too low in energy beside many of their compounds, so one that has been made can seem unstable, most of all where that element is among its competing phases.", "r²SCAN can give a metal moments that are too large, or that the real one lacks, and can choose the wrong order."], "values": {"mean_charges_e": {"V": 0.84, "Mn": -0.14, "Co": -0.53, "Ga": -0.17}, "charges_of_unlike_sites_e": {"Mn1": -0.09, "Mn2": -0.16}, "mean_basin_volumes_Å3": {"V": 10.3, "Mn": 12.7, "Co": 12.9, "Ga": 13.2}}, "structure": {"cell": {"a": 5.814}, "sites": [["V", "4e", 0.2514, 0.2514, 0.2514], ["Mn", "1a", 0, 0, 0], ["Mn", "3d", 0.5, 0, 0], ["Co", "1b", 0.5, 0.5, 0.5], ["Co", "3c", 0, 0.5, 0.5], ["Ga", "4e", 0.7429, 0.7429, 0.7429]], "relaxed_in": "r²SCAN", "starting_structure": "a calculated one from the Materials Project"}, "ground_state": {"method": "r²SCAN", "program": "our DFT code", "energy_above_hull_meV_per_atom": 53, "magnetic_order": "ferrimagnetic"}, "run_times": {"this_property": ["Our DFT code, r²SCAN single point with Bader charges (16 atoms, 500 k-points, spin-polarised): 65 s on 16 vCPUs (AMD EPYC)."]}}